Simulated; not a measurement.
{"formula": "Ce4UO8S2", "space_group": "R-3m", "property": "electric field gradients and quadrupole couplings", "method": {"name": "r²SCAN+rVV10", "program": "dft", "known_error": "In our tests on 74 crystals, none a known magnet or with a U, 83 quadrupole couplings lay typically 10% from the measured ones, but small ones can be far off, and in four salts with nearly degenerate d orbitals Fe's Mössbauer splittings were mostly 1.6 to 3 times too large."}, "notes": ["The gradients are for atoms at rest. Vzz is the tensor's principal value of largest size. A coupling is the size of eQVzz/h, for the isotope's tabulated quadrupole moment Q (Stone, IAEA, INDC(NDS)-0833, 2021). A site's number counts its element's sites in the structure's order.", "Spin–orbit coupling is left out, which can move the gradients at and beside Ce and U. In our tests it moved some heavy elements' by next to nothing, and Bi's in Bi₂Se₃ by over half.", "The remaining notes are on the crystal's structure and ground state.", "r²SCAN leaves the 4f electron of trivalent Ce at the Fermi level, which can make an insulator a metal. A partly filled 4f shell has several states in r²SCAN, and a calculation can end in one that is up to 0.1 eV per atom above the lowest.", "A partly filled 5f shell has several states in r²SCAN, and a calculation can end in one that is up to 0.1 eV per atom above the lowest, with another gap and another ranking of the magnetic orders.", "The ground state's moments on uranium are the spins alone, without the orbital moments that spin–orbit coupling brings. The real moments on uranium, and their order, may be quite different, or they may vanish.", "r²SCAN+rVV10 can give a metal moments that are too large, or that the real one lacks, and can choose the wrong order."], "caution": "Some of these results are doubtful; see the notes after them.", "structure": {"cell": {"a": 3.893, "c": 54.942}, "sites": [["Ce", "6c", 0, 0, 0.2211], ["Ce", "6c", 0, 0, 0.3895], ["U", "3a", 0, 0, 0], ["O", "6c", 0, 0, 0.0385], ["O", "6c", 0, 0, 0.264], ["O", "6c", 0, 0, 0.3448], ["O", "6c", 0, 0, 0.4321], ["S", "6c", 0, 0, 0.1399]], "relaxed_in": "r²SCAN+rVV10", "starting_structure": "a calculated one, made by putting other elements into a structure from the Materials Project or the Crystallography Open Database and relaxing it with the learned potential PET-OMat"}, "values": {"sites": {"Ce1": {"Vzz_1e21_V_per_m2": null}, "Ce2": {"Vzz_1e21_V_per_m2": null}, "U": {"Vzz_1e21_V_per_m2": null}, "O1": {"Vzz_1e21_V_per_m2": 0.83, "asymmetry": 0.04, "Vzz_axis": "along c (towards a neighbouring U)", "isotope": "17O", "quadrupole_coupling_size_MHz": 0.514, "highest_NQR_line_MHz": 0.154}, "O2": {"Vzz_1e21_V_per_m2": -0.27, "asymmetry": 0.08, "Vzz_axis": "along c (towards a neighbouring Ce)", "isotope": "17O", "quadrupole_coupling_size_MHz": 0.168, "highest_NQR_line_MHz": 0.05}, "O3": {"Vzz_1e21_V_per_m2": -0.44, "asymmetry": 0.08, "isotope": "17O", "quadrupole_coupling_size_MHz": 0.27, "highest_NQR_line_MHz": 0.081}, "O4": {"Vzz_1e21_V_per_m2": -1.19, "asymmetry": 0.05, "Vzz_axis": "along c (towards a neighbouring Ce)", "isotope": "17O", "quadrupole_coupling_size_MHz": 0.734, "highest_NQR_line_MHz": 0.22}, "S": {"Vzz_1e21_V_per_m2": 2.19, "asymmetry": 0.0, "isotope": "33S", "quadrupole_coupling_size_MHz": 3.67, "highest_NQR_line_MHz": 1.84}}}, "ground_state": {"method": "r²SCAN+rVV10", "program": "dft", "energy_above_hull_meV_per_atom": 72, "magnetic_order": "ferromagnetic", "kind_of_order_is_decided_in_this_method": false}, "notes_on_the_results": {"notes": ["In 10²¹ V/m², Vzz comes out as +4.05 (asymmetry 0.09) at Ce1, −2.28 (asymmetry 0.65) at Ce2 and −20.2 (asymmetry 0.04) at U. That isn't given as a value, since the f shell may be partly filled, and this calculation can't be relied on for which of its orbitals are filled.", "By Löwdin's projections, O1's p orbital along the axis of Vzz holds 1.56 electrons, and the two across it 1.61 each on average; O3's p orbital along the axis of Vzz holds 1.60 electrons, and the two across it 1.59 each on average; O4's p orbital along the axis of Vzz holds 1.61 electrons, and the two across it 1.60 each on average. These counts move charge from anions to cations, so they compare only between sites with like neighbours, and to about 0.03 electron. In our tests an imbalance of under 0.2 electron followed the gradient poorly.", "At S, a coarser mesh of k-points may change the gradient by up to a quarter, or by 0.04 × 10²¹ V/m² where it is small.", "The gradients are those of the magnetic state, whose order, uneven filling of the orbitals or slight distortion can give a site a gradient or an asymmetry that the structure's symmetry forbids. Where it makes a site's atoms differ, the largest is given. Vzz runs from −0.27 to −0.25 at O2, from −0.44 to +0.36 at O3, from −2.28 to −0.77 at Ce2 and from −20.2 to −15.8 at U. An NQR line leaves out the hyperfine field of that order, which would split it.", "The remaining notes are on the crystal's structure and ground state.", "The crystal's relaxation moved far from the starting structure.", "The magnetic order is undecided, since an order that lay near or below parallel spins in rougher runs has no final run on this structure.", "A distortion to a lower symmetry shifts atoms by up to 0.02 Å, which is averaged out in the structure that is given.", "The ground state's Fermi level lies about 0.9 eV above a gap of about 0.3 eV, with 2 electrons between them for every 15 atoms. r²SCAN puts the filled 5f levels of uranium too high and the empty ones too low, which can close a gap, and then makes its magnetic order unreliable. Such salts are usually insulators, so the real crystal may well have a gap."]}, "run_times": {"this_property": ["r²SCAN+rVV10 single point with electric field gradients, with its SCF unconverged, 2 runs (30 atoms, 216 k-points, spin-polarised): 23 to 40 min each on 16 vCPUs (Intel Xeon).", "r²SCAN+rVV10 single point with electric field gradients (30 atoms, 216 k-points, spin-polarised): 52 min on 32 vCPUs (Intel Xeon).", "r²SCAN+rVV10 single point with electric field gradients (30 atoms, 120 k-points, spin-polarised): 52 min on 16 vCPUs (Intel Xeon).", "r²SCAN+rVV10 single point, with its SCF unconverged (30 atoms, 196 k-points, spin-polarised): 14 min on 16 vCPUs (Intel Xeon).", "r²SCAN+rVV10 single point (30 atoms, 196 k-points, spin-polarised): 69 min on 32 vCPUs (Intel Xeon).", "Together these used 99 vCPU-hours."]}}